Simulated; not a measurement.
{"formula": "CaTiIrO6", "space_group": "P-31c", "property": "dielectric response", "method": {"name": "r²SCAN finite displacements for the vibrations and the Born charges, by forces and Berry phases, and HSE06 perturbation theory for the electronic permittivity, at 0 K, in its magnetic order and averaged over that order's domains", "program": "dft", "known_error": "In our tests of this method on magnetic insulators in which HSE06 gave a value, most of them with a U, the electronic permittivity was typically 5% from the measured one (12 crystals, whose mean errors reached 10%), and the static one typically 7% (15, many measured at room temperature, whose mean errors reached 21%), but no tested crystal had a moment on a 4d or 5d metal."}, "notes": ["Perturbation theory here doesn't take r²SCAN with spin, so the electronic permittivity is HSE06's, on the same structure.", "The indices and the reflectance, at normal incidence, hold well below the gap and above the vibrations, and the polarisability is by Clausius and Mossotti's relation. A single permittivity is a mean over directions, and the single index and the reflectance follow from the mean electronic permittivity. The principal indices are listed lowest first, and the birefringence is their spread.", "Tensors have x along a and y in the plane of a and b, and a Born tensor is that of the atom at its site's listed position, with a row for each direction of the field.", "The listed frequencies are harmonic, at Γ and transverse, with each degenerate set given once, and a negative one is imaginary. Stability away from Γ wasn't calculated.", "The values leave out spin–orbit coupling.", "The remaining notes are on the crystal's structure and ground state.", "With spin–orbit coupling a gap in r²SCAN is usually too narrow, so it needn't be nearer the real one than the gap without.", "The magnetic orders were compared without spin–orbit coupling, which is strong on Ir, and can change which is lowest.", "r²SCAN can choose the wrong magnetic order, or give one to a crystal that really has none."], "caution": "Some of these results are doubtful; see the notes after them.", "structure": {"cell": {"a": 5.121, "c": 10.014}, "sites": [["Ca", "2b", 0, 0, 0], ["Ti", "2c", "1/3", "2/3", 0.25], ["Ir", "2d", "2/3", "1/3", 0.25], ["O", "12i", 0.0049, 0.3695, 0.6443]], "relaxed_in": "r²SCAN", "starting_structure": "a calculated one from the Alexandria database"}, "values": {"static_permittivity": null, "electronic_permittivity": 5.77, "ionic_permittivity": null, "refractive_index": 2.4, "principal_refractive_indices": [1.92, 2.611, 2.611], "birefringence": 0.69, "reflectance_below_the_gap": 0.17, "electronic_polarisability_Å3_per_formula_unit": 16.7, "static_permittivity_tensor": null, "electronic_permittivity_tensor": [[6.82, 0, 0], [0, 6.82, 0], [0, 0, 3.69]], "born_charges_e": [{"site": "Ca", "mean": 2.88, "tensor": [[2.53, -0.46, 0], [0.46, 2.53, 0], [0, 0, 3.57]]}, {"site": "Ti", "mean": 5.9, "tensor": [[8.16, 0, 0], [0, 8.16, 0], [0, 0, 1.37]]}, {"site": "Ir", "mean": 6.48, "tensor": [[7.92, 0, 0], [0, 7.92, 0], [0, 0, 3.58]]}, {"site": "O", "mean": -2.54, "tensor": [[-3.89, -1.49, 0.11], [-1.17, -2.31, -0.51], [-0.04, -0.7, -1.42]]}], "infrared_active_frequencies_cm-1": [-48, 170, 183, 185, 198, 241, 277, 311, 399, 430, 473, 577, 608, 627], "permittivity_that_each_adds": null, "other_optical_frequencies_cm-1": [-56, 70, 103, 212, 247, 266, 269, 301, 313, 321, 408, 429, 473, 582, 636, 645, 648, 696, 708, 712], "highest_polar_longitudinal_frequency_cm-1": 735}, "ground_state": {"method": "r²SCAN", "program": "dft", "energy_above_hull_meV_per_atom": 39, "magnetic_order": "antiferromagnetic", "kind_of_order_is_decided_in_this_method": false}, "notes_on_the_results": {"notes": ["The static permittivity is too unsure to count as a result. A vibration at Γ is imaginary, at 56i cm⁻¹, so in r²SCAN the crystal would distort, unless zero-point motion or heat holds it. The ions' response holds only at a minimum. Moving the atoms along the vibration at 56i cm⁻¹ would lower the space group to P-3. From the electrons and the real vibrations alone, the static permittivity would be 46.5 in the plane of a and b and 8.69 along c, with a mean of 33.9.", "The lowest optical vibration's kinetic energy is 53% Ti and 46% Ir, and the highest one's 100% O.", "Where the gap without exact exchange is narrow or closed, as it is here, HSE06's electronic permittivity can be far off.", "The structure's symmetry forbids piezoelectricity.", "For comparison, the crystal was relaxed again and calculated wholly in PBEsol, with a U of 2.5 eV on Ir. Its volume there is 0.9% smaller. Its gap on the k-mesh is then 0.65 eV. That gives a mean electronic permittivity of 8.91 and a static one of 34.8, with the lowest vibration at 14 cm⁻¹. That relaxation, and any run in PBEsol with phonons or Berry phases, count in this record's times, but not in its values.", "The remaining notes are on the crystal's structure and ground state.", "The magnetic order is undecided, since the states that were compared may fill their orbitals differently.", "The ground state's band edges weren't searched for again with spin–orbit coupling, so its gap with that may be too wide.", "Without a U, the gap in r²SCAN of a compound with moments on an open d shell can be several times too narrow."]}, "run_times": {"this_property": ["r²SCAN finite-difference Γ-point phonons with their ground state (36 atoms, 54 k-points, spin-polarised): 19 min on 16 vCPUs (Intel Xeon).", "r²SCAN single point with Berry-phase polarisation, 28 runs (36 atoms, 160 k-points, spin-polarised): 38 s to 3.5 min each on 16 vCPUs, summing to 64 min.", "HSE06 single point (36 atoms, 20 k-points, spin-polarised): 1.7 min on 16 vCPUs (Intel Xeon).", "HSE06 DFPT permittivity and Born charges with their ground state (36 atoms, 20 k-points, further k-points of its own for the field's response, spin-polarised): 17 min on 32 vCPUs (Intel Xeon).", "PBEsol+U single point (36 atoms, 24 k-points, spin-polarised): 20 s on 4 vCPUs (AMD EPYC).", "PBEsol+U single point, 2 runs (36 atoms, spin-polarised): 15 s (90 k-points) and 22 s (96 k-points) on 16 vCPUs (Intel Xeon).", "PBEsol+U relaxation (36 atoms, 54 k-points, spin-polarised, 5 steps): 42 s on 16 vCPUs (Intel Xeon).", "PBEsol+U single point with band energies, 3 runs (36 atoms, 90 k-points, spin-polarised): from 42 s (bands at 20 k-points) to 1.7 min (bands at 121 k-points) on 16 vCPUs (Intel Xeon), summing to 3.2 min.", "PBEsol+U DFPT Γ-point phonons, permittivity and Born charges with their ground state (36 atoms, 90 k-points, further k-points of its own for the field's response, spin-polarised): 19 min on 16 vCPUs (Intel Xeon).", "Together these used 38 vCPU-hours."]}}